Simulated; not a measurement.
{"formula": "Sr6SbP3", "space_group": "P2_1/m", "property": "dielectric response", "method": {"name": "r²SCAN perturbation theory for the field, and r²SCAN+rVV10 finite displacements for the vibrations, at 0 K", "program": "dft", "known_error": "In our tests against measurements, in r²SCAN, electronic permittivities of main-group and closed-shell compounds were typically 4% too high (65 crystals), and static ones under 20 were 4% off (85, mostly measured at room temperature)."}, "notes": ["In our tests on crystals that have gaps under 1.5 eV and no Pb or Bi, the electronic permittivity was up to 40% off.", "The indices and the reflectance, at normal incidence, hold well below the gap and above the vibrations, and the polarisability is by Clausius and Mossotti's relation. A single permittivity is a mean over directions, and the single index and the reflectance follow from the mean electronic permittivity. The principal indices are listed lowest first, and the birefringence is their spread.", "Tensors have x along a and y in the plane of a and b, and a Born tensor is that of the atom at its site's listed position, with a row for each direction of the field. An element's sites are numbered in the structure's order.", "The listed frequencies are harmonic, at Γ and transverse, with each degenerate set given once. Stability away from Γ wasn't calculated.", "The values leave out spin–orbit coupling.", "The remaining notes are on the crystal's structure and ground state.", "Without spin–orbit coupling, a narrow gap in r²SCAN+rVV10 of a compound of Sb, Te, Hg or Tl can be too wide as well as too narrow."], "caution": "Some of these results are doubtful; see the notes after them.", "values": {"static_permittivity": 13.2, "electronic_permittivity": 6.7, "ionic_permittivity": 6.55, "refractive_index": 2.59, "principal_refractive_indices": [2.562, 2.582, 2.62], "birefringence": 0.058, "reflectance_below_the_gap": 0.196, "electronic_polarisability_Å3_per_formula_unit": 53.1, "static_permittivity_tensor": [[14.0, 0, -0.1], [0, 13.4, 0], [-0.1, 0, 12.4]], "electronic_permittivity_tensor": [[6.65, 0, 0.03], [0, 6.87, 0], [0.03, 0, 6.58]], "born_charges_e": [{"site": "Sr1", "mean": 1.95, "tensor": [[2.07, 0, -0.22], [0, 1.91, 0], [-0.14, 0, 1.86]]}, {"site": "Sr2", "mean": 1.91, "tensor": [[2.1, 0, 0.13], [0, 1.8, 0], [0.02, 0, 1.84]]}, {"site": "Sr3", "mean": 2.19, "tensor": [[1.95, 0, 0.22], [0, 2.45, 0], [0.17, 0, 2.18]]}, {"site": "Sr4", "mean": 2.18, "tensor": [[1.62, 0, -0.21], [0, 2.44, 0], [-0.11, 0, 2.47]]}, {"site": "Sr5", "mean": 1.99, "tensor": [[2.13, 0, -0.21], [0, 1.69, 0], [-0.13, 0, 2.16]]}, {"site": "Sr6", "mean": 2.19, "tensor": [[2.3, 0, 0.27], [0, 2.5, 0], [0.16, 0, 1.76]]}, {"site": "Sb", "mean": -3.1, "tensor": [[-2.9, 0, 0.13], [0, -3.38, 0], [0.24, 0, -3.04]]}, {"site": "P1", "mean": -3.07, "tensor": [[-2.79, 0, -0.21], [0, -3.22, 0], [-0.17, 0, -3.2]]}, {"site": "P2", "mean": -3.14, "tensor": [[-3.21, 0, 0.11], [0, -3.17, 0], [0.05, 0, -3.05]]}, {"site": "P3", "mean": -3.1, "tensor": [[-3.27, 0, -0.03], [0, -3.03, 0], [-0.09, 0, -2.98]]}], "infrared_active_frequencies_cm-1": [46, 53, 62, 63, 68, 72, 91, 95, 96, 100, 101, 105, 109, 114, 122, 132, 140, 155, 198, 198, 205, 208, 215, 229, 235, 252, 257], "permittivity_that_each_adds": [0.0, 0.22, 0.15, 0.0, 0.1, 0.02, 0.01, 0.02, 0.13, 0.32, 0.03, 0.25, 0.87, 0.25, 0.31, 0.26, 0.34, 0.02, 0.1, 0.41, 0.78, 0.41, 0.63, 0.41, 0.33, 0.17, 0.02], "other_optical_frequencies_cm-1": [53, 60, 63, 66, 73, 74, 76, 94, 96, 98, 100, 101, 104, 110, 112, 118, 123, 127, 133, 144, 151, 182, 197, 207, 211, 221, 231, 234, 260, 273], "highest_polar_longitudinal_frequency_cm-1": 277}, "structure": {"cell": {"a": 12.219, "b": 4.603, "c": 12.625, "beta": 106.86}, "sites": [["Sr", "2e", 0.0344, 0.25, 0.399], ["Sr", "2e", 0.099, 0.25, 0.941], ["Sr", "2e", 0.3787, 0.25, 0.5472], ["Sr", "2e", 0.5776, 0.25, 0.9104], ["Sr", "2e", 0.7015, 0.25, 0.2364], ["Sr", "2e", 0.7786, 0.25, 0.7253], ["Sb", "2e", 0.4396, 0.25, 0.3001], ["P", "2e", 0.0498, 0.25, 0.1693], ["P", "2e", 0.335, 0.25, 0.9165], ["P", "2e", 0.817, 0.25, 0.4886]], "relaxed_in": "r²SCAN+rVV10", "starting_structure": "a guess, made by putting other elements into another crystal's structure, and relaxing or resizing it with learned potentials"}, "ground_state": {"method": "r²SCAN+rVV10", "program": "dft", "energy_above_hull_meV_per_atom": 2, "magnetic_order": "none"}, "notes_on_the_results": {"notes": ["The least direct gap is only 1.09 eV in r²SCAN+rVV10, whose gaps are usually too narrow, so the electronic permittivity and the figures that grow with it may be too large. In our tests r²SCAN's ε∞ was 7% above measurement in GaAs, but 29% in Cu₂O, whose band edge has d states.", "Of the 6.55 that the ions add to the mean permittivity, 0.87 comes from the vibration at 109 cm⁻¹ (kinetic energy 69% Sr and 29% Sb), 0.78 from that at 205 cm⁻¹ (74% P and 25% Sr) and 0.63 from that at 215 cm⁻¹ (80% P and 19% Sr). The lowest vibration that adds 0.1 or more is at 53 cm⁻¹ (74% Sr, 14% Sb and 12% P), and adds 0.22. The polar vibrations' mean frequency, weighted by what each adds and taken over inverse squares, is 123 cm⁻¹.", "The lowest optical vibration's kinetic energy is 84% Sr and 15% P, and the highest one's 90% P.", "The structure's symmetry forbids piezoelectricity."]}, "run_times": {"this_property": ["r²SCAN+rVV10 finite-difference Γ-point phonons with their ground state (20 atoms, 40 k-points): 8.1 min on 16 vCPUs (Intel Xeon).", "r²SCAN DFPT permittivity and Born charges with their ground state (20 atoms, 40 k-points, 180-point k-mesh for the density and further k-points of its own for the field's response): 5.5 min on 16 vCPUs (Intel Xeon).", "Together these used 3.6 vCPU-hours."]}}